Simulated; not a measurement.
{"formula": "La7GaBi2N2", "space_group": "I4/mmm", "property": "relaxed structure and formation energy", "method": {"name": "r²SCAN+rVV10", "program": "dft"}, "notes": ["A learned potential took the relaxation's first steps, and DFT finished it. No distortion of lower symmetry was looked for, except any that an order of spins or orbitals brings, so the crystal may be unstable against one.", "The values with spin–orbit coupling rest on a further run, with no atom moved. All the others leave it out.", "The hull is built from a list of measured and predicted phases of these elements, in the same method. Most of those were relaxed by a learned potential and then loosely by DFT, which in a few left the potential's cell as it was.", "Without spin–orbit coupling, which lowers free atoms of Tl, Pb, Bi and Po, the cohesive energy is too high.", "The states at the Fermi level are averaged over about 0.1 eV.", "A label such as La1 counts that element's sites, in the structure's order.", "Our list of phases has no other structure of this formula, so none was compared."], "values": {"formation_energy_eV_per_atom": -1.129, "energy_above_hull_meV_per_atom": 19, "cohesive_energy_eV_per_atom": 5.07, "band_gap_eV": 0.0, "states_at_fermi_level_per_eV_per_atom": 0.65, "unenhanced_sommerfeld_coefficient_mJ_per_K2_per_mol_of_atoms": 1.54, "density_g_per_cm3": 7.33, "volume_Å3_per_atom": 28.08, "magnetic_order": "none", "formation_energy_with_spin_orbit_eV_per_atom": -1.119, "band_gap_with_spin_orbit_eV": 0.0, "states_at_fermi_level_with_spin_orbit_per_eV_per_atom": 0.65, "dimensions_of_bonding": 3, "is_polar": false, "nearest_neighbours_Å": {"La–N": 2.44, "La–Bi": 3.41, "La–Ga": 3.44}, "neighbours": {"La1": "2 N at 2.68 Å (180° apart), 8 La at 3.44 Å and 4 Ga at 3.55 Å", "La2": "1 N at 2.44 Å, 5 Bi (1 at 3.41 and 4 at 3.55 Å) and 4 La at 3.73 Å", "La3": "2 N at 2.53 Å (166° apart), 8 La (2 at 3.44, 4 at 3.55 and 2 at 3.73 Å), 2 Ga at 3.44 Å and 2 Bi at 3.55 Å", "Ga": "12 La (8 at 3.44 and 4 at 3.55 Å) [cuboctahedron]", "Bi": "9 La (1 at 3.41 and 8 at 3.55 Å)", "N": "6 La (1 at 2.44, 4 at 2.53 and 1 at 2.68 Å) [NLa₆ octahedron, angles 83 to 97°]"}, "lowest_mixture_of_other_formulas": [{"formula": "La3GaN", "space_group": "Imma", "share_of_atoms": 0.417, "formation_energy_eV_per_atom": -0.98, "structure_is_by_analogy": true}, {"formula": "La2BiN", "space_group": "P4/nmm", "share_of_atoms": 0.333, "formation_energy_eV_per_atom": -1.521, "structure_is_from": "the Materials Project"}, {"formula": "La2Bi", "space_group": "I4/mmm", "share_of_atoms": 0.25, "formation_energy_eV_per_atom": -0.93, "structure_is_from": "the Materials Project"}], "energy_above_that_mixture_meV_per_atom": 19}, "structure": {"cell": {"a": 5.013, "c": 26.811}, "sites": [["La", "2a", 0, 0, 0], ["La", "4e", 0, 0, 0.1909], ["La", "8g", 0, 0.5, 0.0881], ["Ga", "2b", 0, 0, 0.5], ["Bi", "4e", 0, 0, 0.3182], ["N", "4e", 0, 0, 0.0998]], "relaxed_in": "r²SCAN+rVV10", "before_relaxation": {"source": "a calculated one from the Alexandria database", "space_group": "I4/mmm", "cell": {"a": 5.048, "c": 26.933}, "sites": [["La", "2a", 0, 0, 0], ["La", "4e", 0, 0, 0.19], ["La", "8g", 0, 0.5, 0.0886], ["Ga", "2b", 0, 0, 0.5], ["Bi", "4e", 0, 0, 0.3179], ["N", "4e", 0, 0, 0.099]]}}, "notes_on_the_results": {"notes": ["The formation energy is relative to double hcp La, α-Ga, rhombohedral Bi and N₂ molecules.", "Weak moments appear on a coarse mesh of k-points, but not on the finest."], "on_the_method": {"known_error": "On compounds with a large volume per atom in our tests, it missed measured formation enthalpies by 0.06 eV per atom and volumes by 1.7% on average. Its competing phases and elements may have used any of our builds. Put on one zero, their energies agreed within 0.13 meV per atom in nine of ten, but about one magnetic run in fifty ended in another state."}}, "run_times": {"relaxation_and_ground_state": ["The learned potential PET-MAD, first guess at the structure, which DFT may not use (12 atoms): 14 s on 4 vCPUs (AMD EPYC).", "r²SCAN+rVV10 single point, 5 runs (12 atoms): from 11 s (100 k-points, light settings) to 28 s (100 k-points, spin-polarised, light settings) on 4 vCPUs (AMD EPYC), summing to 1.9 min.", "r²SCAN+rVV10 single point, 2 runs (12 atoms, 256 k-points, spin-polarised): 21 to 27 s each on 16 vCPUs (AMD EPYC).", "r²SCAN+rVV10 relaxation (12 atoms, 128 k-points, spin-polarised, 6 steps): 33 s on 16 vCPUs (AMD EPYC).", "r²SCAN+rVV10 single point with band energies (12 atoms, 128 k-points, bands at 91 k-points): 21 s on 16 vCPUs (AMD EPYC).", "r²SCAN+rVV10 single point with density of states (12 atoms, 64 k-points, 512-point k-mesh for the density of states): 14 s on 16 vCPUs (AMD EPYC).", "r²SCAN+rVV10+SOC single point with density of states (12 atoms, 64 k-points, 512-point k-mesh for the density of states): 36 s on 16 vCPUs (AMD EPYC).", "Together these used 49 vCPU-minutes."]}}